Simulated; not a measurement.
{"formula": "Zr2SnC", "space_group": "P6_3/mmc", "property": "the elastic constants, and the bulk, shear and Young's moduli, in a hybrid", "method": {"name": "small strains in a hybrid, starting from the crystal as relaxed in PBE0", "program": "dft", "run_in": "PBE0", "as_run": ["The DFT code strained the relaxed crystal in PBE0. Its stresses are corrected for a coarse k-mesh by runs of r²SCAN. r²SCAN has next to no gap there, so a second coarse mesh checks that correction. With unscreened exchange a metal's shear constants may be further off."], "in_general": "The crystal is strained slightly along each independent direction, in the hybrid that relaxed it and its own magnetic order. Each cell's atoms are relaxed on a coarse k-mesh, and r²SCAN's change of stress on a fine one corrects for that, except in a magnetic or correlated insulator, or where a strain nearly closes r²SCAN's gap. The moduli are Hill's means at 0 K. The DFT code relaxes the crystal and each strained cell's atoms, and gives the stresses. Our own scripts combine them and fit the constants.", "caveats": ["Those differ slightly, which adds to the error of any difference between the runs, and can by itself fail a check."]}, "caution": "Some of these results are doubtful; see the notes after them.", "values": {"bulk_modulus_in_GPa": 136, "shear_modulus_in_GPa": 87, "Young's_modulus_in_GPa": 214}, "structure": {"cell": {"a": 3.349, "c": 14.675}, "sites": [["Zr", "4f", "1/3", "2/3", 0.5851], ["Sn", "2c", "1/3", "2/3", 0.25], ["C", "2a", 0, 0, 0]], "relaxed_in": "PBE0", "starting_structure": "a calculated one from the Materials Project"}, "notes_on_the_results": {"notes": ["The DFT code strained the relaxed crystal in PBE0. Its stresses are corrected for a coarse k-mesh by runs of r²SCAN. r²SCAN has next to no gap there, so a second coarse mesh checks that correction. With unscreened exchange a metal's shear constants may be further off.", "Elastic constants in GPa (atoms relaxed under strains of about 2%, x along a and y in the plane of a and b): C₁₁ = 235, C₁₂ = 69.8, C₁₃ = 95.2, C₃₃ = 241, C₄₄ = 103.", "A polycrystal, by Hill's mean: bulk modulus 136 GPa, shear modulus 86.6 GPa, Young's modulus 214 GPa, Poisson's ratio 0.24.", "With 243 k-points on the coarse mesh in place of 128, the bulk and shear moduli are 136 and 93.0 GPa, and single strains' stiffnesses move by up to 16%.", "Held at PBE0's lattice and not its own, and with its atoms relaxed, r²SCAN gives a bulk modulus of 145 GPa and a shear modulus of 89.3 GPa."], "on_the_method": {"caveats": ["With 243 k-points on the coarse mesh in place of 128, the bulk and shear moduli are 136 and 93.0 GPa, and single strains' stiffnesses move by up to 16%."]}}, "run_times": {"this_calculation": ["r²SCAN relaxation in a fixed cell for the elastic constants, 5 runs (8 atoms, 2,000 k-points): from 22 s (3 steps) to 2.6 min (5 steps) on 16 vCPUs (Intel Xeon), summing to 6.2 min.", "PBE0 relaxation in a fixed cell for the elastic constants, 4 runs (8 atoms, 128 k-points): from 98 s to 3.9 min (both of those: 5 steps) on 16 vCPUs (AMD EPYC), summing to 10 min.", "r²SCAN single point for the elastic constants, 8 runs (8 atoms): from 5 s (128 k-points) to 14 s (243 k-points) on 4 vCPUs (Intel Xeon), summing to 76 s.", "r²SCAN single point for the elastic constants, 2 runs (8 atoms, 2,000 k-points): 23 to 27 s each on 4 vCPUs (Intel Xeon).", "r²SCAN single point for the elastic constants, 2 runs (8 atoms, 2,000 k-points): 11 to 15 s each on 16 vCPUs (AMD EPYC).", "PBE0 single point for the elastic constants, 4 runs (8 atoms, 243 k-points): 48 s to 3.8 min each on 16 vCPUs, summing to 9.1 min.", "Together these used 7.0 vCPU-hours."]}}